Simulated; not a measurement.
{"formula": "SrGeOS2", "space_group": "P2_12_12_1", "property": "piezoelectric response", "method": {"name": "r²SCAN, from the Berry phases and stresses of strained cells, the Born charges and the vibrations at Γ, at 0 K", "program": "dft", "known_error": "In our tests of r²SCAN on three crystals like wurtzite, d₃₃ was 2 to 20% from the measured one, and a soft crystal's coefficients, or those whose electrons' and atoms' parts largely cancel, can be much further off."}, "notes": ["The coefficients are the independent ones of one domain, in Voigt's notation, with x along a and y in the plane of a and b. e is for a held strain, and d for a free crystal. Both change sign in the inverted crystal.", "The remaining notes are on the crystal's structure and ground state.", "The gap in r²SCAN is typically 20 to 30% too narrow, by our tests."], "structure": {"cell": {"a": 4.69, "b": 8.106, "c": 12.205}, "sites": [["Sr", "4a", 0.1114, 0.0799, 0.1434], ["Ge", "4a", 0.2392, 0.3436, 0.5687], ["O", "4a", 0.022, 0.823, 0.0372], ["S", "4a", 0.0909, 0.4158, 0.0312], ["S", "4a", 0.1086, 0.2622, 0.7299]], "relaxed_in": "r²SCAN", "starting_structure": "a guess, made by putting other elements into another crystal's structure, and relaxing or resizing it with learned potentials"}, "values": {"largest_longitudinal_e_C_per_m2": 0.13, "largest_longitudinal_d_pC_per_N": 2.8, "largest_shear_d_pC_per_N": 7.3, "size_of_hydrostatic_d_pC_per_N": 0.0, "largest_longitudinal_g_mV_m_per_N": 33.6, "largest_thickness_coupling_k2_percent": 0.3, "largest_shear_thickness_coupling_k2_percent": 0.9, "largest_clamped_film_e31f_C_per_m2": 0.16, "largest_harvesting_figure_GPa": 0.35, "e_C_per_m2": {"e14": -0.16, "e25": -0.07, "e36": -0.09}, "d_pC_per_N": {"d14": -7.3, "d25": -2.8, "d36": -4.4}, "elastic_constants_GPa": {"C11": 41.9, "C12": 21.3, "C13": 17.4, "C22": 79.4, "C23": 22.2, "C33": 45.6, "C44": 22.4, "C55": 26.3, "C66": 20.7}}, "ground_state": {"method": "r²SCAN", "program": "dft", "energy_above_hull_meV_per_atom": 0, "magnetic_order": "none"}, "notes_on_the_results": {"notes": ["The longitudinal e is largest in size along (x, y, z) = (0.58, 0.58, 0.58), at −0.13 C/m². Of that, +0.01 comes from the electrons with the atoms held, and −0.14 from the atoms' shifts.", "A plate's most nearly longitudinal thickness vibration has a coupling k² of up to 0.3%, with the plate's normal along (x, y, z) = (0.63, 0.52, 0.58). Along it, the static permittivity with the cell held is 9.2, and the stiffness against stretching is 61 GPa. A shear thickness vibration's k² is up to 0.9%, with the normal along (x, y, z) = (0.72, 0.00, 0.69). Its motion is along (x, y, z) = (0.00, 1.00, 0.00), with an e of 0.13 C/m² in size and a stiffness at zero field of 21.5 GPa. The static permittivity along that normal is 8.9.", "In a film that its substrate holds in the plane, the transverse coefficient e₃₁,f, which is the charge on its faces for a stretch in the plane, is up to 0.16 C/m² in size, with the film's normal along a. With that normal, e₃₁,f is −0.16 C/m² for a stretch along (x, y, z) = (0.00, 0.71, 0.71), against +0.16 for one across that. Of the −0.16, 0.00 comes from the electrons with the atoms held, and −0.16 from the atoms' shifts, to which the vibration at 74 cm⁻¹ (46% S, 37% Sr and 16% Ge, by kinetic energy) gives −0.11. The harvesting figure e₃₁,f²/ε is up to 0.35 GPa, with the normal along a, where the film's relative permittivity is 8.7.", "In size, the largest longitudinal d is 2.8 pC/N, along (x, y, z) = (0.58, 0.58, 0.58). The largest voltage coefficient g of a plate with electrodes on its faces, which is d over the free crystal's permittivity, both along its normal, is 33.6 mV m/N, along (x, y, z) = (0.58, 0.58, 0.58). The largest shear coefficient of any cut is 7.3 pC/N in size, with the field along a, and the shear in the plane normal to the field. The crystal isn't polar, so an equal pressure on all sides gives no polarisation."]}, "run_times": {"this_property": ["r²SCAN DFPT Γ-point phonons, permittivity and Born charges with their ground state (20 atoms, 24 k-points, further k-points of its own for the field's response): 75 s on 16 vCPUs (AMD EPYC).", "r²SCAN single point with Berry-phase polarisation, 7 runs (20 atoms, 36 k-points): 26 to 34 s each on 4 vCPUs (AMD EPYC), summing to 3.4 min.", "Together these used 33 vCPU-minutes."]}}